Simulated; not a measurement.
{"formula": "TbMnO3", "space_group": "Pnma", "property": "lattice thermal conductivity", "of": {"temperature_K": 600}, "method": {"name": "the phonons' Boltzmann equation with three-phonon, four-phonon and isotope scattering but none by spins, and wave-like tunnelling between branches, on forces from r²SCAN+U", "program": "Our DFT code, phono3py 4.13 and FourPhonon 1.3, with our own scripts for the force constants", "known_error": "In our test of r²SCAN near 300 K on 7 crystals with such strongly damped phonons, it was typically a factor of 1.4 from the measured value, and mostly too low. None of those was a metal or a magnet, or held hydrogen."}, "notes": ["The conductivity is a mean over directions, for the perfect lattice as it is at 0 K, whether or not that survives to this temperature.", "The force constants were fitted to the forces in 70 randomly displaced supercells, with Born charges found by perturbation theory in our DFT code with PBEsol+U, on the crystal as relaxed in that, with a U of 3.9 eV on Mn.", "The forces are those of the ferromagnetic state that was calculated, at 0 K. Heat that the spins carry is left out, and so is their scattering of phonons. That scattering would lower the lattice's part, above all where the spins are disordered. In our test at 300 K, MnF₂, MnO and MnTe, and NiO and Fe₂O₃ with a U, came out at 0.7 to 1.4 times their measured conductivities, but Cr₂O₃ at 3.4 times.", "The strongest bonds set the cubic forces' share, which says little of a loosely held atom.", "The carriers' medians are weighted by the heat that each mode carries, and that of the free path needn't be the product of the other two. These medians follow whichever modes still carry the heat, so more scattering can raise them.", "Branches are counted from the lowest at each wavevector.", "The phonons' mesh has 315 wavevectors, and a listed mode's share of the heat is that of all its equivalent wavevectors together. The modes nearest Γ also stand for the longer waves that the mesh misses, so their shares, and those of the lowest frequencies, depend on the mesh.", "Tunnelling between branches is in the conductivity, and is left out of the shares of the heat and of the medians.", "The 4f levels of Tb, which scatter phonons and hold heat in a real crystal, are left out.", "The heat capacity and the diffusivity too are the vibrations' alone.", "Wavevectors q are in the reciprocal axes of the conventional cell.", "Our tests of these vibrations against measurement had no crystal with a partly filled 4f shell in the core.", "The remaining notes are on the crystal's structure and ground state.", "Tb is calculated as trivalent, with its 4f electrons held in the core, so their moment and levels are left out. Its PAW file is pslibrary's, regenerated with an added f projector that was set by agreement with VASP.", "Tb's filled 4f level can really lie above the anions' bands, and narrow the gap greatly.", "In our tests on oxides, the gap in r²SCAN with a U missed measured ones by 0.5 eV on average, and was about as often too wide as too narrow.", "r²SCAN+U can choose the wrong magnetic order, or give one to a crystal that really has none."], "caution": "Some of these results are doubtful; see the notes after them.", "values": {"conductivity_W_per_m_K": 3.1, "conductivity_by_axis_W_per_m_K": {"a": 2.8, "b": 3.6, "c": 3.0}, "isotopically_pure_conductivity_W_per_m_K": 3.2, "conductivity_in_100_nm_grains_W_per_m_K": 2.6, "conductivity_by_axis_within_one_100_nm_grain_W_per_m_K": {"a": 2.3, "b": 3.2, "c": 2.5}, "frequency_below_which_heat_is_carried_in_100_nm_grains_cm-1": {"50%": 77, "90%": 437}, "percent_of_heat_by_the_lowest_three_branches_in_100_nm_grains": 57, "lattice_thermal_diffusivity_mm2_per_s": 0.93, "isochoric_heat_capacity_MJ_per_m3_K": 3.4, "heat_carriers": {"median_free_path_nm": 15, "median_speed_km_per_s": 2.8, "median_lifetime_ps": 4.2, "percent_of_heat_capacity_that_carries_half_the_heat": 0.71}, "frequency_below_which_heat_is_carried_cm-1": {"50%": 69, "90%": 400}, "percent_of_heat_by_frequency_cm-1": {"0 to 100": 69, "100 to 200": 11, "200 to 300": 6, "300 to 400": 5, "400 to 500": 5, "500 to 600": 4, "over 600": 1}, "percent_of_heat_by_branch": {"1": 19, "2": 23, "3": 23, "4": 2, "5": 2, "6": 1, "7 to 60": 29}, "modes_that_carry_the_most_heat": [{"branch": 3, "at": "q = (0, 0, 1/9)", "equivalent_wavevectors": 2, "frequency_cm-1": 41, "speed_km_per_s": 5.7, "lifetime_ps": 25, "percent_of_heat": 5.5}, {"branch": 1, "at": "q = (1/7, 0, 1/9)", "equivalent_wavevectors": 4, "frequency_cm-1": 32, "speed_km_per_s": 2.9, "lifetime_ps": 27, "percent_of_heat": 3.0}, {"branch": 3, "at": "q = (1/7, 1/5, 0)", "equivalent_wavevectors": 4, "frequency_cm-1": 74, "speed_km_per_s": 5.3, "lifetime_ps": 6.2, "percent_of_heat": 2.7}, {"branch": 3, "at": "q = (1/7, 0, 0)", "equivalent_wavevectors": 2, "frequency_cm-1": 44, "speed_km_per_s": 5.2, "lifetime_ps": 11, "percent_of_heat": 2.6}, {"branch": 3, "at": "q = (0, 1/5, 1/9)", "equivalent_wavevectors": 4, "frequency_cm-1": 69, "speed_km_per_s": 5.4, "lifetime_ps": 5.9, "percent_of_heat": 2.6}, {"branch": 2, "at": "q = (1/7, 1/5, 1/9)", "equivalent_wavevectors": 8, "frequency_cm-1": 45, "speed_km_per_s": 3.0, "lifetime_ps": 11, "percent_of_heat": 2.4}, {"branch": 2, "at": "q = (1/7, 0, 0)", "equivalent_wavevectors": 2, "frequency_cm-1": 29, "speed_km_per_s": 3.5, "lifetime_ps": 23, "percent_of_heat": 2.4}, {"branch": 3, "at": "q = (1/7, 1/5, 1/9)", "equivalent_wavevectors": 8, "frequency_cm-1": 82, "speed_km_per_s": 4.8, "lifetime_ps": 3.8, "percent_of_heat": 2.3}], "heat_capacity_weighted_anharmonic_linewidth_percent_of_frequency": 4.1, "cubic_forces_at_classical_thermal_displacements_percent_of_harmonic": 21, "four_phonon_percent_of_heat_carrying_phonons_scattering": 11, "tunnelling_percent_of_conductivity": 19}, "structure": {"cell": {"a": 5.844, "b": 7.405, "c": 5.286}, "sites": [["Tb", "4c", 0.0831, 0.25, 0.4817], ["Mn", "4a", 0, 0, 0], ["O", "4c", 0.4632, 0.25, 0.6119], ["O", "8d", 0.1743, 0.5534, 0.7029]], "relaxed_in": "r²SCAN+U (U = 1.7 eV on Mn)", "starting_structure": "a measured one from the Crystallography Open Database"}, "ground_state": {"method": "r²SCAN+U", "program": "our DFT code", "energy_above_hull_meV_per_atom": 0, "magnetic_order_without_4f_moments": "ferromagnetic"}, "notes_on_the_results": {"notes": ["The conductivity would be 10% higher without four-phonon scattering, and unchanged in the relaxation-time approximation.", "Our own correction for the longest sound waves, which phono3py's mesh samples poorly, gives 12% of the conductivity.", "The grains' walls are taken to scatter every phonon. The conductivity in grains includes 0.61 W/(m K) of tunnelling, which was calculated again with the walls' scattering added to the modes' widths. The values by axis within one grain include tunnelling.", "Tunnelling isn't calculated again for the mean values without four-phonon scattering and with one isotope of each element, but is held at 0.61 W/(m K).", "By the fitted force constants, the lowest optical mode at Γ is 84 cm⁻¹, moving the atoms mostly along b, with 84% of its kinetic energy on Tb and 12% on Mn; and the lowest mode of the waves that double the cell, at q = (0, 1/2, 0), is 73 cm⁻¹, moving the atoms mostly along c, with 72% of its kinetic energy on Tb, 15% on Mn and 13% on O. A mode can be low because its atoms are heavy, so these shares needn't show which atom is held most loosely.", "At 600 K its phonons are strongly damped. Heat then also shifts their frequencies, which is left out, and can change the value by a third or more.", "A separate calculation of its harmonic spectrum, by frozen waves, found no imaginary mode at its own wavevectors.", "The remaining notes are on the crystal's structure and ground state.", "The gap depends on the magnetic order: on the k-points of the final runs in r²SCAN+U, an order with opposed spins at +4.1 meV per Mn has a gap about 0.9 eV wider than the given order's."]}, "run_times": {"this_property": ["Drawing of randomly displaced supercells: 2 s on 4 vCPUs (Intel Xeon).", "Our DFT code, r²SCAN+U single point, 74 runs (spin-polarised): from 23 s (60 atoms, 9 k-points) to 2.3 min (100 atoms, 18 k-points) on 16 vCPUs, summing to 68 min.", "Our DFT code, PBEsol+U single point, 5 runs (20 atoms, spin-polarised): from 12 s (24 k-points, light settings) to 57 s (160 k-points) on 4 vCPUs (AMD EPYC), summing to 2.3 min.", "Our DFT code, PBEsol+U single point (20 atoms, 192 k-points, spin-polarised): 20 s on 16 vCPUs (AMD EPYC).", "Our DFT code, PBEsol+U search for the lowest filling of the orbitals, 2 runs (20 atoms, 18 k-points, spin-polarised, light settings): 11 to 15 s each on 4 vCPUs (AMD EPYC).", "Our DFT code, PBEsol+U relaxation (20 atoms, 90 k-points, spin-polarised, 6 steps): 66 s on 16 vCPUs (AMD EPYC).", "Our DFT code, PBEsol+U single point with band energies, 3 runs (20 atoms, 160 k-points, spin-polarised): from 19 s (bands at 7 k-points) to 38 s (bands at 127 k-points) on 16 vCPUs (AMD EPYC), summing to 77 s.", "Our DFT code, PBEsol+U DFPT permittivity and Born charges with their ground state (20 atoms, 160 k-points, 640-point k-mesh for the field's response in a reduced basis, spin-polarised): 9.8 min on 16 vCPUs (AMD EPYC).", "phono3py and FourPhonon, phonon Boltzmann transport with three-phonon scattering and randomly sampled four-phonon processes, after a fit of force constants to given forces (20 atoms, 315 three-phonon q-points): 9.6 min on 16 vCPUs (AMD EPYC).", "Together these used 24 vCPU-hours."]}}